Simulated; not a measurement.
{"formula": "La2AuSn2", "space_group": "C2/m", "property": "plasma frequency and Fermi velocity", "method": {"name": "r²SCAN", "program": "The DFT code and BoltzTraP2 26.3.1", "known_error": "In our tests on 28 metals, its plasma frequencies missed the measured ones by 13% in the median and were mostly too high, most of all in the magnets Fe and FeSn, at 1.7 and 2.6 times the measured."}, "notes": ["BoltzTraP2 interpolated the bands from 1667 irreducible k-points. The sums over the Fermi surface are at 300 K, without spin–orbit coupling. The plasma frequency is Drude's, unscreened. All electrons are taken to have one mean free path λ, which isn't calculated. Correlations that make electrons heavier are left out.", "These are the figures of the magnetic order that is given, and can change much with that order.", "The remaining notes are on the crystal's structure and ground state.", "r²SCAN can give a metal moments that are too large, or that the real one lacks, and can choose the wrong order."], "caution": "The crystal's structure or ground state is in some doubt; see the notes after the results.", "values": {"plasma_frequency_eV": 1.89, "rms_fermi_velocity_1e5_m_per_s": 3.1, "resistivity_times_mean_free_path_1e-16_ohm_m2": 48.5, "lowest_plasma_frequency_eV": 1.6, "highest_plasma_frequency_eV": 2.17, "resistivity_times_mean_free_path_along_best_axis_1e-16_ohm_m2": 39.9, "resistivity_times_mean_free_path_along_worst_axis_1e-16_ohm_m2": 60.0, "spin_polarisation_of_current_percent": 15}, "structure": {"cell": {"a": 11.612, "b": 4.766, "c": 11.561, "beta": 117.91}, "sites": [["La", "4i", 0.0101, 0, 0.3299], ["La", "4i", 0.1858, 0, 0.1079], ["Au", "4i", 0.277, 0, 0.66], ["Sn", "4i", 0.3537, 0, 0.4425], ["Sn", "4i", 0.4756, 0, 0.1169]], "relaxed_in": "r²SCAN", "starting_structure": "a calculated one from the Alexandria database"}, "ground_state": {"method": "r²SCAN", "program": "dft", "energy_above_hull_meV_per_atom": 36, "magnetic_order": "ferromagnetic", "kind_of_order_is_decided_in_this_method": false}, "notes_on_the_results": {"notes": ["The plasma frequency is 2.17 eV at 2° from a, 1.86 along b and 1.60 at 2° from the normal to the ab plane, with a root mean square of 1.89.", "The resistivity times λ is 39.9 × 10⁻¹⁶ Ω m² at 7° from a, 49.9 along b and 60.0 at 7° from the normal to the ab plane, with a harmonic mean of 48.5.", "The mean plasma frequency is 1.43 eV for the majority spin and 1.23 eV for the minority spin, which add in squares. In these sums the two spins have 0.12 and 0.28 states per eV and atom, with root-mean-square velocities of 4.23 and 2.43 × 10⁵ m/s. With one relaxation time, the current's spin polarisation is 15%, in favour of the majority spin.", "The remaining notes are on the crystal's structure and ground state.", "The magnetic order is undecided, since the lowest states are too close to rank with confidence."]}, "run_times": {"this_property": ["r²SCAN single point with band energies, 8 runs (10 atoms, 484 k-points, spin-polarised): from 60 s (bands at 82 k-points) to 1.9 min (bands at 614 k-points) on 16 vCPUs (AMD EPYC), summing to 12 min.", "BoltzTraP2, band interpolation and Boltzmann transport, 4 runs (10 atoms, 11 bands): from 3 s (82 irreducible k-points) to 17 s (1,667 irreducible k-points) on 4 vCPUs (AMD EPYC), summing to 29 s.", "Together these used 3.2 vCPU-hours."]}}